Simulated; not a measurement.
{"formula": "Ag2(HF)2(HF2)F2", "space_group": "C2/c", "property": "electric field gradients and quadrupole couplings", "method": {"name": "r²SCAN", "program": "dft", "known_error": "In our tests on 74 crystals, none a known magnet or with a U, 83 quadrupole couplings lay typically 10% from the measured ones, but small ones can be far off, and in four salts with nearly degenerate d orbitals Fe's Mössbauer splittings were mostly 1.6 to 3 times too large."}, "notes": ["The gradients are for atoms at rest. Vzz is the tensor's principal value of largest size. A coupling is the size of eQVzz/h, for the isotope's tabulated quadrupole moment Q (Stone, IAEA, INDC(NDS)-0833, 2021). A site's number counts its element's sites in the structure's order.", "The gradients are those of the magnetic state, whose order, uneven filling of the orbitals or slight distortion can give a site a gradient or an asymmetry that the structure's symmetry forbids. Where it makes a site's atoms differ, the largest is given. An NQR line leaves out the hyperfine field of that order, which would split it.", "Our tests had no ²H.", "The remaining notes are on the crystal's structure and ground state.", "r²SCAN can choose the wrong magnetic order, or give one to a crystal that really has none."], "caution": "Some of these results are doubtful; see the notes after them.", "structure": {"cell": {"a": 10.46, "b": 6.707, "c": 10.281, "beta": 116.65}, "sites": [["Ag", "8f", 0.0685, 0.245, 0.0061], ["H", "4e", 0, 0.5003, 0.25], ["H", "8f", 0.168, 0.0738, 0.7646], ["F", "8f", -0.0157, 0.5016, 0.3523], ["F", "8f", 0.109, 0.0362, 0.628], ["F", "8f", 0.2095, 0.11, 0.8735]], "relaxed_in": "r²SCAN", "starting_structure": "a calculated one from the Alexandria database"}, "values": {"sites": {"Ag": {"Vzz_1e21_V_per_m2": -8.03, "asymmetry": 0.66}, "H1": {"Vzz_1e21_V_per_m2": 0.93, "asymmetry": 0.11, "Vzz_axis": "towards a neighbouring F", "isotope": "2H", "quadrupole_coupling_size_MHz": 0.064, "highest_NQR_line_MHz": 0.05}, "H2": {"Vzz_1e21_V_per_m2": 1.51, "asymmetry": 0.02, "Vzz_axis": "towards a neighbouring F", "isotope": "2H", "quadrupole_coupling_size_MHz": 0.104, "highest_NQR_line_MHz": 0.078}, "F1": {"Vzz_1e21_V_per_m2": 10.5, "asymmetry": 0.89}, "F2": {"Vzz_1e21_V_per_m2": -10.1, "asymmetry": 0.46}, "F3": {"Vzz_1e21_V_per_m2": 14.8, "asymmetry": 0.4}}}, "ground_state": {"method": "r²SCAN", "program": "dft", "energy_above_hull_meV_per_atom": 43, "magnetic_order": "ferromagnetic", "kind_of_order_is_decided_in_this_method": false}, "notes_on_the_results": {"notes": ["Where the asymmetry is near 1, Vzz's sign and axis say little.", "The remaining notes are on the crystal's structure and ground state.", "The magnetic order is undecided, since the lowest states are too close to rank with confidence.", "Without a U, the gap in r²SCAN of a compound with moments on an open d shell can be several times too narrow."]}, "run_times": {"this_property": ["r²SCAN single point with electric field gradients (22 atoms, 144 k-points, spin-polarised): 35 s on 16 vCPUs (Intel Xeon)."]}}